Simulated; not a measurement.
{"series": "Exchange of hydroxide, oxide or water for H₂O₂, to give B(III) with 1 × peroxide, at a net charge of q", "what_changes": "the net charge q, by protons", "about": "These values are gathered from the members' own records, and the series may have further members that aren't given here. A pair of members is compared in the methods that have both. The methods disagree on it if two put it in opposite orders, each by more than any stated margin, and it's otherwise too close to tell if one is within that margin. Signs are counted likewise. A percentage is null where the mean size is within the margin. Agreement between methods doesn't show that they're right.", "quantities": [{"quantity": "log₁₀ K of exchange, with 12 outer waters", "methods_and_checks": ["Single points in def2-TZVPD and SMD water, with any CCSD(T) in a local approximation (DLPNO) and near its basis limit, on B3LYP-D4's structures and vibrations of the lowest forms that a learned potential proposed, at 25 °C. Any CCSD(T) has ωB97M-V's outer waters. All methods share their arrangements, which scatter by about 6 kJ/mol a solute, so small differences between members may be chance. We found too few measured constants of this sort to check it. As a rough guide, this is the check of our binding constants. Against 553 binding constants that were measured, or follow from measured constants, ωB97M-V's values with 12 outer waters were 2.5 powers of ten off on average (50% of their mean size), with a mean error of +1.8."], "members": [{"member": "q = 0", "note": "[B(OH)₃] + H₂O₂ ⇌ [B(HO₂)(OH)₂] + H₂O.", "ωB97M-V": 0.2, "PBE0-D3(BJ)": 0.5, "r²SCAN-D4": 0.5, "CCSD(T)": 0.5}, {"member": "q = −1", "note": "[B(OH)₄]⁻ + H₂O₂ ⇌ [B(HO₂)(OH)₃]⁻ + H₂O.", "ωB97M-V": 0.5, "PBE0-D3(BJ)": 0.4, "r²SCAN-D4": 0.2, "CCSD(T)": 0.8}], "agreement": {"margin": 0.5, "all methods": {"on_each_member's_sign": {"agree": 0, "disagree": 0, "too_close_to_tell": 2}, "on_each_pair's_order": {"agree": 0, "disagree": 0, "too_close_to_tell": 1}}, "PBE0-D3(BJ) against ωB97M-V": {"on_each_member's_sign": {"agree": 0, "disagree": 0, "too_close_to_tell": 2}, "on_each_pair's_order": {"agree": 0, "disagree": 0, "too_close_to_tell": 1}, "mean_difference": 0.1, "mean_absolute_difference_as_percent_of_the_mean_size": null, "mean_absolute_difference_in_changes_between_members_as_percent_of_their_mean_size": null}, "r²SCAN-D4 against ωB97M-V": {"on_each_member's_sign": {"agree": 0, "disagree": 0, "too_close_to_tell": 2}, "on_each_pair's_order": {"agree": 0, "disagree": 0, "too_close_to_tell": 1}, "mean_difference": 0.0, "mean_absolute_difference_as_percent_of_the_mean_size": null, "mean_absolute_difference_in_changes_between_members_as_percent_of_their_mean_size": null}, "CCSD(T) against ωB97M-V": {"on_each_member's_sign": {"agree": 0, "disagree": 0, "too_close_to_tell": 2}, "on_each_pair's_order": {"agree": 0, "disagree": 0, "too_close_to_tell": 1}, "mean_difference": 0.3, "mean_absolute_difference_as_percent_of_the_mean_size": null, "mean_absolute_difference_in_changes_between_members_as_percent_of_their_mean_size": null}}}, {"quantity": "log₁₀ K of exchange, with no outer waters", "methods_and_checks": ["Single points in def2-TZVPD and SMD water, with any CCSD(T) in a local approximation (DLPNO) and near its basis limit, on B3LYP-D4's structures and vibrations of the lowest forms that a learned potential proposed, at 25 °C. Each species' form was chosen by ωB97M-V, allowing for outer waters, and so needn't be its lowest without them, or in another method. We found too few measured constants of this sort to check it. As a rough guide, this is the check of our binding constants. Against 553 binding constants that were measured, or follow from measured constants, ωB97M-V's values with no outer waters were 9.3 powers of ten off on average (185% of their mean size), with a mean error of +9.3."], "members": [{"member": "q = 0", "note": "[B(OH)₃] + H₂O₂ ⇌ [B(HO₂)(OH)₂] + H₂O.", "ωB97M-V": -2.5, "PBE0-D3(BJ)": -2.5, "r²SCAN-D4": -1.9, "LC-ωPBE-D3(BJ)": -2.7, "CCSD(T)": -2.2}, {"member": "q = −1", "note": "[B(OH)₄]⁻ + H₂O₂ ⇌ [B(HO₂)(OH)₃]⁻ + H₂O.", "ωB97M-V": 3.1, "PBE0-D3(BJ)": 2.9, "r²SCAN-D4": 3.8, "LC-ωPBE-D3(BJ)": 2.7, "CCSD(T)": 3.4}], "agreement": {"margin": 0.5, "all methods": {"on_each_member's_sign": {"agree": 2, "disagree": 0}, "on_each_pair's_order": {"agree": 1, "disagree": 0}}, "PBE0-D3(BJ) against ωB97M-V": {"on_each_member's_sign": {"agree": 2, "disagree": 0}, "on_each_pair's_order": {"agree": 1, "disagree": 0}, "mean_difference": -0.1, "mean_absolute_difference_as_percent_of_the_mean_size": 3.6, "mean_absolute_difference_in_changes_between_members_as_percent_of_their_mean_size": 3.6}, "r²SCAN-D4 against ωB97M-V": {"on_each_member's_sign": {"agree": 2, "disagree": 0}, "on_each_pair's_order": {"agree": 1, "disagree": 0}, "mean_difference": 0.65, "mean_absolute_difference_as_percent_of_the_mean_size": 23.2, "mean_absolute_difference_in_changes_between_members_as_percent_of_their_mean_size": 1.8}, "LC-ωPBE-D3(BJ) against ωB97M-V": {"on_each_member's_sign": {"agree": 2, "disagree": 0}, "on_each_pair's_order": {"agree": 1, "disagree": 0}, "mean_difference": -0.3, "mean_absolute_difference_as_percent_of_the_mean_size": 10.7, "mean_absolute_difference_in_changes_between_members_as_percent_of_their_mean_size": 3.6}, "CCSD(T) against ωB97M-V": {"on_each_member's_sign": {"agree": 2, "disagree": 0}, "on_each_pair's_order": {"agree": 1, "disagree": 0}, "mean_difference": 0.3, "mean_absolute_difference_as_percent_of_the_mean_size": 10.7, "mean_absolute_difference_in_changes_between_members_as_percent_of_their_mean_size": 0.0}}}, {"quantity": "the product's shortest bond from the centre to that ligand, in Å", "methods_and_checks": ["B3LYP-D4 in C-PCM water, with no outer waters. Each species' form was chosen by ωB97M-V, allowing for outer waters, and so needn't be its lowest without them, or in another method."], "members": [{"member": "q = 0", "note": "In [B(HO₂)(OH)₂].", "B3LYP-D4": 1.398}, {"member": "q = −1", "note": "In [B(HO₂)(OH)₃]⁻.", "B3LYP-D4": 1.526}]}]}